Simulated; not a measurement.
{"formula": "La4Co3RuO12", "space_group": "P-1", "property": "band gap and magnetic moments under pressure", "method": {"name": "r²SCAN+U (U = 2.3 eV on Co), from cells of slightly less and more volume with the shape and atoms relaxed, at 0 K", "program": "dft", "known_error": "In our tests of r²SCAN on nine mostly stiff crystals without moments, the gap's dE/d ln V was on average 1.0 eV from the measured one and its dE/dP 7 meV per GPa, though a soft crystal's error per GPa can be many times that, and those tests say nothing of a magnet's slopes."}, "notes": ["The remaining notes are on the crystal's structure and ground state.", "r²SCAN+U can choose the wrong magnetic order, or give one to a crystal that really has none."], "caution": "Some of these results are doubtful; see the notes after them.", "values": {"gap_slope_with_pressure_meV_per_GPa": -22.7, "gap_slope_with_log_volume_eV": 3.46, "least_direct_gap_slope_with_log_volume_eV": 2.8, "log_moment_slope_with_log_volume": 0.4, "hydrostatic_bulk_modulus_GPa": 152}, "structure": {"cell": {"a": 5.535, "b": 5.58, "c": 7.86, "alpha": 89.83, "beta": 89.7, "gamma": 90.24}, "sites": [["La", "2i", 0.0099, 0.4554, 0.7628], ["La", "2i", 0.4953, 0.9643, 0.7624], ["Co", "1a", 0, 0, 0], ["Co", "1b", 0, 0, 0.5], ["Co", "1e", 0.5, 0.5, 0], ["Ru", "1h", 0.5, 0.5, 0.5], ["O", "2i", 0.077, 0.9836, 0.2435], ["O", "2i", 0.2206, 0.7041, 0.542], ["O", "2i", 0.2067, 0.7206, 0.9617], ["O", "2i", 0.2784, 0.208, 0.9622], ["O", "2i", 0.2983, 0.2189, 0.5443], ["O", "2i", 0.4242, 0.4867, 0.2584]], "relaxed_in": "r²SCAN+U (U = 2.3 eV on Co)", "starting_structure": "a guess, made by putting other elements into another crystal's structure, and relaxing or resizing it with learned potentials"}, "ground_state": {"method": "r²SCAN+U", "program": "dft", "energy_above_hull_meV_per_atom": 0, "band_gap_eV": 0.99, "magnetic_order": "ferromagnetic", "kind_of_order_is_decided_in_this_method": false}, "notes_on_the_results": {"notes": ["With 2% less and more volume (steps of 0.02 in ln V), and the shape and atoms relaxed, in the same magnetic order, the pressure changes by +3.17 and −2.93 GPa, which is a bulk modulus of 152 GPa. Each 1% of volume changes a by 0.22%, b by 0.50% and c by 0.29%, and the angles too.", "The r²SCAN+U gap changes by −69 meV when squeezed and by +69 meV when stretched, so dE/d ln V is 3.46 eV and dE/dP is −22.7 meV per GPa.", "The least direct gap changes by −57 meV when squeezed and by +55 meV when stretched, so its dE/d ln V is 2.80 eV and its dE/dP is −18.3 meV per GPa.", "The integral of the spin density's size, which is 0.49 μB per atom, changes by −0.83% when squeezed and by +0.77% when stretched, so d ln m/d ln V is 0.40. The net moment doesn't change.", "Its elastic constants didn't settle whether the structure is mechanically stable, and these results are for it with its symmetry kept.", "The remaining notes are on the crystal's structure and ground state.", "The magnetic order is undecided, since the lowest states are too close to rank with confidence.", "The gap depends on the order: in r²SCAN+U and on the same k-points, another state, with opposed spins and no net moment, has a gap that is 0.14 eV wider.", "The crystal has moments on Ru, which has no U, and in our tests on such compounds the gap in r²SCAN+U was typically a third of HSE06's.", "The ground state leaves out spin–orbit coupling, which is strong on Ru, and can change or remove the moments, and with them the order and any gap."]}, "run_times": {"this_property": ["r²SCAN+U relaxation in a fixed cell, 9 runs (20 atoms, 150 k-points, spin-polarised): from 1.7 min (2 steps) to 8.5 min (4 steps) on 16 vCPUs (Intel Xeon), summing to 39 min.", "r²SCAN+U single point with band energies, 3 runs (20 atoms, 150 k-points, spin-polarised): from 55 s (bands at 65 k-points) to 2.9 min (bands at 66 k-points) on 16 vCPUs (Intel Xeon), summing to 5.3 min.", "Together these used 12 vCPU-hours."]}}